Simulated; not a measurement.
{"formula": "Rb2PbCl6", "space_group": "Fm-3m", "property": "band gap", "method": {"name": "HSE06, without phonons or spin–orbit coupling, but for the values that name the coupling", "program": "dft", "known_error": "In our tests on 150 semiconductors to which it gave 1 to 4 eV, HSE06 missed the measured gap by 0.3 eV on average, and was up to about 1 eV too narrow in ionic ones."}, "notes": ["The change that spin–orbit coupling makes to the gap is from HSE06 made self-consistent with it."], "values": {"band_gap_eV": 2.29, "gap_type": "direct", "valence_top_at": "Γ", "conduction_bottom_at": "Γ", "least_direct_gap_eV": 2.29, "band_gap_with_spin_orbit_eV": 2.29, "least_direct_gap_with_spin_orbit_eV": 2.29}, "structure": {"cell": {"a": 10.131}, "sites": [["Rb", "8c", 0.25, 0.25, 0.25], ["Pb", "4a", 0, 0, 0], ["Cl", "24e", 0.2499, 0, 0]], "relaxed_in": "r²SCAN+rVV10", "starting_structure": "a measured one from the Crystallography Open Database"}, "ground_state": {"method": "r²SCAN+rVV10", "program": "dft", "energy_above_hull_meV_per_atom": 0, "band_gap_eV": 1.46, "band_gap_with_spin_orbit_eV": 1.46, "magnetic_order": "none"}, "run_times": {"this_property": ["HSE06 single point, 2 runs (9 atoms): 7 s (16 k-points) and 11 s (4×4×4 k-mesh) on 16 vCPUs (AMD EPYC).", "HSE06+SOC single point (9 atoms, 16 k-points): 29 s on 16 vCPUs (AMD EPYC).", "Together these used 13 vCPU-minutes."]}}